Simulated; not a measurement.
{"material": "Sn(100) on LiGaO₂(100) (β-NaFeO₂ structure)", "family": "metal films on oxides and halides", "design": {"metal": "Sn(100)", "substrate": "LiGaO2(100)"}, "interface": "Sn(100) on LiGaO₂(100) (β-NaFeO₂ structure)", "metal_structure": "β-tin", "model": "A clean film on a clean face, at 0 K. It is strained to a common cell with at least six of its atoms to a layer, and never to a smaller one or a multiple of that, even where the two lattices match, so it usually meets the face at many different sites. The work of adhesion is the work to part them, or twice the metal's surface energy if that is less. The contact angle follows from it by the Young–Dupré equation.", "method": "r²SCAN+rVV10 with PAW, in the DFT code. The learned potential PET-MAD searched for the face's reconstruction and the film's placing, and DFT relaxed the lowest that it found, with the ceramic's lower half held and the film's outer layers rigid. There is no dipole correction. The search had left different reconstructions on the slab's top and its underside, and the film was laid on each. The first is the top's, and the second is the underside's, copied to the top. The work is counted from the more stable interface, which is the first, to the lower of the two bare slabs and of the two free films. The structures, the distances and the work before the sides relax are that interface's. The ceramic's surface energy is that of a slab with the lower of those two reconstructions on both sides, by r²SCAN+rVV10, with its own PAW datasets and a smooth cutoff centred on 540 eV. Each material's crystal, the ceramic's surface energy and the metal's were calculated once beforehand, and aren't among this design's timed runs. The crystals are from the DFT code, and a surface energy whose method isn't given above is from the DFT code.", "check_against_measurements": {"summary": "The work of adhesion was compared with published wetting, mostly read at second hand (Harding 1970, Ogino 1973, Li 1992, Gladkikh 2015, and others). Nearly all is of liquid drops, whose works were divided by 0.78, the median ratio of the liquids' measured tensions to the calculated surface energies. On 46 pairs, changes were 0.73 J/m² off, against 0.84 for predicting none, but changes of substrate alone were no better than predicting none, and Fe, Co and Ni on silica came out about 1 J/m² too low. So the least change is supported only for a change of metal. A single contact angle, fitted to all pairs, does better, at 0.60. Pairs that reacted in the laboratory were left out, though some are allowed here, such as Ti on MgO. The angle was not scored, and the height and the barrier are unchecked. Three pairs that were found later, on Y₂O₃ and BaTiO₃, were missed by 0.4 to 0.6 J/m², and leave those figures nearly as they are. Only 16 of the listed crystals were compared, so the rest are unchecked, as are films of Sb, Bi and compounds.", "properties": {"work of adhesion": {"bar": "missed, with an error in a change of 0.73 J/m² where at most 0.45 was allowed, and 73% of signs right where 80% were needed", "least_change_taken_as_resolved": "0.8 J/m²"}}, "failed": {"a work of adhesion's change between two substrates": "an error in a change of 0.68 J/m², against a bar of 0.45 and 0.60 for predicting no change"}}, "warnings": ["To fit the cell, the film is strained by over 7% in one direction, far more than a thick film would hold. The work to part is that strained film's, while the metal's surface energy, which sets the contact angle and caps the work of adhesion, is the unstrained one."], "caution": "Some of these results are doubtful; see the notes after them.", "work_of_adhesion_J_per_m2": 0.59, "work_to_part_J_per_m2": 0.59, "work_to_part_before_sides_relax_J_per_m2": 2.15, "work_to_part_by_PET_MAD_J_per_m2": null, "given_back_as_sides_relax_J_per_m2": null, "contact_angle_degrees": 90, "metal_surface_energy_J_per_m2": 0.59, "ceramic_surface_energy_mean_of_both_faces_J_per_m2": 0.98, "first_layer_above_highest_ceramic_atom_angstrom": 2.36, "first_layer_to_nearest_ceramic_atom": {"Sn–O": {"least_angstrom": 2.12, "mean_angstrom": 2.87, "film_atoms": 10, "film_atoms_near_the_least": 4, "near_means_within_angstrom": 0.35}, "Sn–Ga": {"least_angstrom": 2.69, "mean_angstrom": 3.28, "film_atoms": 10, "film_atoms_near_the_least": 4, "near_means_within_angstrom": 0.35}, "Sn–Li": {"least_angstrom": 2.95, "mean_angstrom": 3.49, "film_atoms": 10, "film_atoms_near_the_least": 5, "near_means_within_angstrom": 0.35}}, "in_the_top_angstrom_of_a_cell_of_the_bare_face": "4 O, 2 Li and 2 Ga, for the reconstruction under the film", "area_angstrom2": 94.7, "film_principal_strains": [0.0791, -0.0517], "angle_as_laid_between_film_shortest_in_plane_bond_and_face_shortest_repeat_degrees": 76.7, "k_mesh": [4, 2, 1], "electron_barrier_with_HSE06_edges_eV": 1.44, "ceramic_HSE06_gap_on_its_mesh_eV": 5.14, "barrier_range_over_the_middle_atoms_eV": 1.48, "barrier_definition": "The bulk's HSE06 conduction edge, lined up on the electrostatic potential at the slab's middle atoms, less the slab's r²SCAN+rVV10 Fermi level. The range is the span of those atoms' line-ups. That span is between single sites of a thin, relaxed slab, and isn't the mean's error. In 173 test designs the innermost atoms alone moved the mean by at most about 0.25 eV.", "crystals": ["LiGaO₂ is indexed in Pna21, with a = 5.373 Å, b = 6.331 Å, c = 4.986 Å, as DFT relaxed it. It started from the Crystallography Open Database's entry 1526802, which PET-MAD relaxed first."], "structure_relaxed_by_PET_MAD": {"cell_angstrom": [[-6.331, 0.0, 0.0], [0.0, -14.959, 0.0], [0.0, 0.0, 31.439]], "elements": ["O", "O", "O", "Ga", "Ga", "Ga", "Li", "Li", "Li", "O", "O", "O", "O", "O", "O", "Li", "Li", "Li", "Ga", "Ga", "Ga", "O", "O", "O", "O", "O", "O", "Ga", "Ga", "Ga", "Li", "Li", "Li", "O", "O", "O", "O", "O", "O", "Li", "Li", "Li", "Ga", "Ga", "Ga", "O", "O", "O", "O", "O", "O", "Ga", "Ga", "Ga", "Li", "Li", "Li", "O", "O", "O", "O", "O", "O", "Li", "Li", "Li", "Ga", "Ga", "Ga", "O", "O", "O", "O", "O", "O", "Ga", "Ga", "Ga", "Li", "Li", "Li", "O", "O", "O", "O", "O", "O", "Li", "Li", "Li", "Ga", "Ga", "Ga", "O", "O", "O", "Sn", "Sn", "Sn", "Sn", "Sn", "Sn", "Sn", "Sn", "Sn", "Sn", "Sn", "Sn", "Sn", "Sn", "Sn", "Sn", "Sn", "Sn", "Sn", "Sn", "Sn", "Sn", "Sn", "Sn", "Sn", "Sn", "Sn", "Sn", "Sn", "Sn", "Sn", "Sn", "Sn", "Sn", "Sn", "Sn", "Sn", "Sn", "Sn", "Sn"], "positions_angstrom": [[-2.401, -9.33, 5.5], [-2.401, -4.344, 5.5], [-2.401, -14.317, 5.5], [-3.971, -9.922, 6.17], [-3.971, -4.935, 6.17], [-3.971, -14.908, 6.17], [-5.618, -7.458, 5.519], [-5.618, -2.471, 5.519], [-5.618, -12.444, 5.519], [-5.557, -9.304, 5.578], [-5.557, -4.318, 5.578], [-5.557, -14.29, 5.578], [-0.811, -6.788, 6.207], [-0.811, -1.802, 6.207], [-0.811, -11.774, 6.207], [-2.34, -12.456, 5.521], [-2.34, -7.469, 5.521], [-2.34, -2.483, 5.521], [-0.82, -9.976, 6.258], [-0.82, -4.99, 6.258], [-0.82, -0.004, 6.258], [-3.992, -6.787, 6.326], [-3.992, -1.801, 6.326], [-3.992, -11.774, 6.326], [-0.87, -9.395, 8.069], [-0.87, -4.408, 8.069], [-0.87, -14.381, 8.069], [-3.97, -7.396, 8.057], [-3.97, -2.41, 8.057], [-3.97, -12.382, 8.057], [-0.788, -7.427, 7.984], [-0.788, -2.441, 7.984], [-0.788, -12.414, 7.984], [-3.9, -9.294, 8.064], [-3.9, -4.308, 8.064], [-3.9, -14.28, 8.064], [-2.444, -6.808, 8.901], [-2.444, -1.822, 8.901], [-2.444, -11.794, 8.901], [-5.544, -9.922, 8.96], [-5.544, -4.936, 8.96], [-5.544, -14.909, 8.96], [-2.368, -9.943, 8.968], [-2.368, -4.957, 8.968], [-2.368, -14.93, 8.968], [-5.466, -6.9, 9.004], [-5.466, -1.914, 9.004], [-5.466, -11.886, 9.004], [-2.372, -9.386, 10.715], [-2.358, -4.403, 10.737], [-2.365, -14.386, 10.736], [-5.57, -7.441, 10.747], [-5.554, -2.442, 10.772], [-5.548, -12.431, 10.771], [-2.409, -7.404, 10.755], [-2.399, -2.433, 10.768], [-2.407, -12.419, 10.772], [-5.632, -9.301, 10.826], [-5.638, -4.292, 10.87], [-5.629, -14.286, 10.865], [-0.745, -6.79, 11.584], [-0.742, -1.804, 11.624], [-0.744, -11.793, 11.604], [-3.969, -9.943, 11.62], [-3.978, -4.928, 11.683], [-3.97, -14.896, 11.71], [-0.851, -9.942, 11.593], [-0.847, -4.941, 11.67], [-0.848, -14.911, 11.66], [-4.078, -6.88, 11.681], [-4.056, -1.922, 11.765], [-4.06, -11.904, 11.768], [-0.879, -9.378, 13.348], [-0.884, -4.414, 13.458], [-0.902, -14.348, 13.431], [-3.979, -7.444, 13.425], [-4.005, -2.484, 13.521], [-3.992, -12.377, 13.561], [-0.779, -7.433, 13.435], [-0.787, -2.456, 13.496], [-0.797, -12.368, 13.531], [-3.876, -9.302, 13.46], [-3.894, -4.326, 13.655], [-3.879, -14.233, 13.644], [-2.426, -6.815, 14.144], [-2.467, -1.797, 14.362], [-2.463, -11.684, 14.393], [-5.552, -9.942, 13.947], [-5.582, -5.092, 14.254], [-5.577, 0.036, 14.198], [-2.348, -9.786, 14.387], [-2.347, -5.002, 14.482], [-2.344, 0.112, 14.506], [-5.472, -7.03, 14.438], [-5.496, -1.879, 14.43], [-5.498, -11.773, 14.445], [-5.425, -7.912, 16.379], [-5.554, -11.381, 16.538], [-5.21, -14.274, 17.407], [-5.543, -17.171, 16.514], [-5.245, -20.11, 17.472], [-2.228, -8.32, 16.694], [-2.434, -11.506, 16.811], [-1.957, -14.388, 17.146], [-2.394, -17.307, 16.598], [-2.074, -20.21, 17.208], [-2.18, -6.696, 20.292], [-2.205, -9.568, 19.405], [-2.07, -12.452, 20.228], [-2.134, -15.54, 20.023], [-2.099, -18.583, 19.956], [-5.365, -6.85, 20.032], [-5.318, -9.794, 19.95], [-5.249, -12.722, 20.036], [-5.293, -15.787, 20.027], [-5.26, -18.716, 20.062], [-5.285, -7.469, 23.005], [-5.285, -10.461, 23.005], [-5.285, -13.453, 23.005], [-5.285, -16.445, 23.005], [-5.285, -19.436, 23.005], [-2.119, -8.217, 23.005], [-2.119, -11.209, 23.005], [-2.119, -14.201, 23.005], [-2.119, -17.193, 23.005], [-2.119, -20.184, 23.005], [-2.119, -5.974, 25.938], [-2.119, -8.965, 25.938], [-2.119, -11.957, 25.938], [-2.119, -14.949, 25.938], [-2.119, -17.941, 25.938], [-5.285, -6.722, 25.938], [-5.285, -9.713, 25.938], [-5.285, -12.705, 25.938], [-5.285, -15.697, 25.938], [-5.285, -18.689, 25.938]]}, "structure_relaxed_by_DFT": {"cell_angstrom": [[-6.331, 0.0, 0.0], [0.0, -14.959, 0.0], [0.0, 0.0, 31.439]], "elements": ["O", "O", "O", "Ga", "Ga", "Ga", "Li", "Li", "Li", "O", "O", "O", "O", "O", "O", "Li", "Li", "Li", "Ga", "Ga", "Ga", "O", "O", "O", "O", "O", "O", "Ga", "Ga", "Ga", "Li", "Li", "Li", "O", "O", "O", "O", "O", "O", "Li", "Li", "Li", "Ga", "Ga", "Ga", "O", "O", "O", "O", "O", "O", "Ga", "Ga", "Ga", "Li", "Li", "Li", "O", "O", "O", "O", "O", "O", "Li", "Li", "Li", "Ga", "Ga", "Ga", "O", "O", "O", "O", "O", "O", "Ga", "Ga", "Ga", "Li", "Li", "Li", "O", "O", "O", "O", "O", "O", "Li", "Li", "Li", "Ga", "Ga", "Ga", "O", "O", "O", "Sn", "Sn", "Sn", "Sn", "Sn", "Sn", "Sn", "Sn", "Sn", "Sn", "Sn", "Sn", "Sn", "Sn", "Sn", "Sn", "Sn", "Sn", "Sn", "Sn", "Sn", "Sn", "Sn", "Sn", "Sn", "Sn", "Sn", "Sn", "Sn", "Sn", "Sn", "Sn", "Sn", "Sn", "Sn", "Sn", "Sn", "Sn", "Sn", "Sn"], "positions_angstrom": [[-2.401, -9.33, 5.5], [-2.401, -4.344, 5.5], [-2.401, -14.317, 5.5], [-3.971, -9.922, 6.17], [-3.971, -4.935, 6.17], [-3.971, -14.908, 6.17], [-5.618, -7.458, 5.519], [-5.618, -2.471, 5.519], [-5.618, -12.444, 5.519], [-5.557, -9.304, 5.578], [-5.557, -4.318, 5.578], [-5.557, -14.29, 5.578], [-0.811, -6.788, 6.207], [-0.811, -1.802, 6.207], [-0.811, -11.774, 6.207], [-2.34, -12.456, 5.521], [-2.34, -7.469, 5.521], [-2.34, -2.483, 5.521], [-0.82, -9.976, 6.258], [-0.82, -4.99, 6.258], [-0.82, -0.004, 6.258], [-3.992, -6.787, 6.326], [-3.992, -1.801, 6.326], [-3.992, -11.774, 6.326], [-0.87, -9.395, 8.069], [-0.87, -4.408, 8.069], [-0.87, -14.381, 8.069], [-3.97, -7.396, 8.057], [-3.97, -2.41, 8.057], [-3.97, -12.382, 8.057], [-0.788, -7.427, 7.984], [-0.788, -2.441, 7.984], [-0.788, -12.414, 7.984], [-3.9, -9.294, 8.064], [-3.9, -4.308, 8.064], [-3.9, -14.28, 8.064], [-2.444, -6.808, 8.901], [-2.444, -1.822, 8.901], [-2.444, -11.794, 8.901], [-5.544, -9.922, 8.96], [-5.544, -4.936, 8.96], [-5.544, -14.909, 8.96], [-2.368, -9.943, 8.968], [-2.368, -4.957, 8.968], [-2.368, -14.93, 8.968], [-5.466, -6.9, 9.004], [-5.466, -1.914, 9.004], [-5.466, -11.886, 9.004], [-2.367, -9.384, 10.707], [-2.356, -4.399, 10.727], [-2.361, -14.386, 10.727], [-5.569, -7.449, 10.748], [-5.551, -2.446, 10.776], [-5.545, -12.441, 10.771], [-2.412, -7.406, 10.767], [-2.403, -2.432, 10.779], [-2.408, -12.423, 10.781], [-5.631, -9.307, 10.811], [-5.635, -4.296, 10.852], [-5.628, -14.294, 10.847], [-0.748, -6.791, 11.566], [-0.745, -1.808, 11.61], [-0.745, -11.799, 11.588], [-3.966, -9.952, 11.616], [-3.974, -4.927, 11.689], [-3.966, -14.897, 11.715], [-0.848, -9.95, 11.592], [-0.842, -4.943, 11.662], [-0.844, -14.916, 11.656], [-4.081, -6.878, 11.671], [-4.056, -1.921, 11.761], [-4.059, -11.91, 11.751], [-0.871, -9.376, 13.332], [-0.875, -4.413, 13.437], [-0.887, -14.356, 13.415], [-3.98, -7.458, 13.416], [-4.0, -2.485, 13.523], [-3.977, -12.388, 13.55], [-0.776, -7.439, 13.422], [-0.797, -2.454, 13.496], [-0.786, -12.377, 13.53], [-3.868, -9.312, 13.43], [-3.888, -4.33, 13.627], [-3.871, -14.246, 13.615], [-2.421, -6.818, 14.111], [-2.468, -1.802, 14.363], [-2.436, -11.699, 14.336], [-5.544, -9.952, 13.943], [-5.571, -5.094, 14.239], [-5.564, 0.025, 14.197], [-2.344, -9.808, 14.378], [-2.34, -5.004, 14.47], [-2.334, 0.116, 14.502], [-5.471, -7.034, 14.422], [-5.502, -1.892, 14.424], [-5.479, -11.778, 14.436], [-5.455, -7.932, 16.37], [-5.511, -11.367, 16.535], [-5.193, -14.268, 17.398], [-5.572, -17.175, 16.514], [-5.228, -20.116, 17.424], [-2.272, -8.242, 16.606], [-2.371, -11.479, 16.842], [-1.95, -14.373, 17.118], [-2.416, -17.258, 16.655], [-2.067, -20.184, 17.167], [-2.207, -6.775, 20.262], [-2.191, -9.601, 19.259], [-2.121, -12.466, 20.213], [-2.148, -15.585, 19.988], [-2.113, -18.641, 19.933], [-5.388, -6.848, 19.993], [-5.332, -9.789, 19.83], [-5.299, -12.697, 20.015], [-5.304, -15.782, 20.006], [-5.28, -18.706, 20.004], [-5.292, -7.445, 22.969], [-5.292, -10.437, 22.969], [-5.292, -13.429, 22.969], [-5.292, -16.42, 22.969], [-5.292, -19.412, 22.969], [-2.127, -8.193, 22.969], [-2.127, -11.185, 22.969], [-2.127, -14.177, 22.969], [-2.127, -17.168, 22.969], [-2.127, -20.16, 22.969], [-2.127, -5.949, 25.903], [-2.127, -8.941, 25.903], [-2.127, -11.933, 25.903], [-2.127, -14.925, 25.903], [-2.127, -17.916, 25.903], [-5.292, -6.697, 25.903], [-5.292, -9.689, 25.903], [-5.292, -12.681, 25.903], [-5.292, -15.672, 25.903], [-5.292, -18.664, 25.903]]}, "notes_on_the_results": {"warnings": ["The film lies on a reconstruction that, when bare, is 0.67 J/m² above the other. The work to part assumes that the face has time to rebuild as it's bared, and would be 1.26 J/m² if it hadn't. A film that is laid cold may stay on the lower reconstruction, where it takes 0.39 J/m² to part.", "The face's reconstructions come from short searches, so the film or the bare face may prefer yet another."], "why_null": "work_to_part_by_PET_MAD_J_per_m2 and given_back_as_sides_relax_J_per_m2 weren't calculated for the slabs that give the work to part."}, "run_times": ["search of a film's placings with PET-MAD (136 atoms): 133 s on 16 vCPUs (AMD EPYC).", "r²SCAN+rVV10 relaxation of a slab, 5 runs (40 to 136 atoms): 59 to 1,052 s each on 16 vCPUs (AMD EPYC, Intel Xeon).", "r²SCAN+rVV10 single point of a bare slab, 2 runs (96 atoms): 60 to 62 s each on 16 vCPUs (Intel Xeon).", "r²SCAN+rVV10 single point of a bare film in the DFT code, 2 runs (40 atoms): 45 to 53 s each on 16 vCPUs (Intel Xeon).", "r²SCAN+rVV10 single point of a joined cell, 2 runs (136 atoms): 150 to 161 s each on 16 vCPUs (Intel Xeon).", "r²SCAN+rVV10 single point of a crystal (16 atoms): 12 s on 16 vCPUs (Intel Xeon).", "HSE06 single point of a crystal (16 atoms): 16 s on 16 vCPUs (AMD EPYC).", "search of a film's placings with PET-MAD (136 atoms): 76 s on 16 vCPUs (AMD EPYC).", "r²SCAN+rVV10 relaxation of a joined cell (136 atoms): 371 s on 16 vCPUs (Intel Xeon).", "r²SCAN+rVV10 relaxation of a bare slab, 2 runs (96 atoms): 179 to 290 s each on 16 vCPUs (Intel Xeon).", "r²SCAN+rVV10 relaxation of a bare film in the DFT code, 2 runs (40 atoms): 104 to 329 s each on 16 vCPUs (Intel Xeon)."]}